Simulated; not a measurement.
{"formula": "Mg14CrBi", "space_group": "Amm2", "property": "relaxed structure and formation energy", "method": {"name": "r²SCAN", "program": "dft", "known_error": "On magnetic metals in our tests, it missed measured formation enthalpies by 0.08 eV per atom and volumes by 2% on average. Its competing phases and elements may have used any of our builds. Put on one zero, their energies agreed within 0.13 meV per atom in nine of ten, but about one magnetic run in fifty ended in another state."}, "notes": ["A learned potential took the relaxation's first steps, and DFT finished it. No distortion of lower symmetry was looked for, except any that an order of spins or orbitals brings, so the crystal may be unstable against one.", "The values with spin–orbit coupling rest on a further run, with no atom moved and the spins started along c. All the others leave it out.", "The hull is built from a list of measured and predicted phases of these elements, in the same method. Most of those were relaxed by a learned potential and then loosely by DFT, which in a few left the potential's cell as it was.", "In our tests the cohesive energies of 22 transition metals missed by 0.4 eV per atom on average, and a compound carries its elements' errors in proportion.", "Without spin–orbit coupling, which lowers free atoms of Tl, Pb, Bi and Po, the cohesive energy is too high.", "The states at the Fermi level are averaged over about 0.1 eV.", "A label such as Mg1 counts that element's sites, in the structure's order.", "The relaxed crystal is itself among the listed phases, one from the Materials Project.", "r²SCAN puts the magnetic metals Cr, Fe and Co too low in energy beside many of their compounds, so one that has been made can seem unstable, most of all where that element is among its competing phases. In our tests, the formation energies of CoSb, Co₂P, Zr₂Co, HfCo₂, FeGe, FeSi and Cr₃Si lay about 0.1 to 0.2 eV per atom above measured ones, but those of Pt's alloys with Cr or Fe (CrPt₃, FePt, FePt₃ and Fe₃Pt) lay about as far below.", "r²SCAN can give a metal moments that are too large, or that the real one lacks, and can choose the wrong order."], "caution": "Some of these results are doubtful; see the notes after them.", "structure": {"cell": {"a": 10.317, "b": 6.347, "c": 10.986}, "sites": [["Mg", "2a", 0, 0, 0], ["Mg", "2a", 0, 0, 0.4995], ["Mg", "4c", 0.2455, 0, 0.6691], ["Mg", "4c", 0.2533, 0, 0.1647], ["Mg", "4d", 0, 0.249, 0.2505], ["Mg", "4e", 0.5, 0.251, 0.7491], ["Mg", "8f", 0.2513, 0.2442, 0.9166], ["Cr", "2b", 0.5, 0, 0.9999], ["Bi", "2b", 0.5, 0, 0.502]], "relaxed_in": "r²SCAN", "before_relaxation": {"source": "a calculated one from the Alexandria database", "space_group": "Amm2", "cell": {"a": 10.36, "b": 6.332, "c": 11.119}, "sites": [["Mg", "2a", 0, 0, 0], ["Mg", "2a", 0, 0, 0.4992], ["Mg", "4c", 0.2453, 0, 0.6685], ["Mg", "4c", 0.2565, 0, 0.1623], ["Mg", "4d", 0, 0.2482, 0.2502], ["Mg", "4e", 0.5, 0.2498, 0.7492], ["Mg", "8f", 0.2533, 0.2422, 0.9148], ["Cr", "2b", 0.5, 0, 0.9997], ["Bi", "2b", 0.5, 0, 0.5022]]}}, "values": {"formation_energy_eV_per_atom": 0.02, "energy_above_hull_meV_per_atom": 70, "cohesive_energy_eV_per_atom": 1.84, "band_gap_eV": 0.0, "states_at_fermi_level_per_eV_per_atom": 0.36, "unenhanced_sommerfeld_coefficient_mJ_per_K2_per_mol_of_atoms": 0.85, "density_g_per_cm3": 2.78, "volume_Å3_per_atom": 22.48, "magnetic_order": "antiferromagnetic", "kind_of_order_is_decided_in_this_method": true, "net_moment_μB_per_formula_unit": 0.0, "formation_energy_with_spin_orbit_eV_per_atom": 0.026, "band_gap_with_spin_orbit_eV": 0.0, "states_at_fermi_level_with_spin_orbit_per_eV_per_atom": 0.36, "dimensions_of_bonding": 3, "is_polar": true, "nearest_neighbours_Å": {"Mg–Mg": 3.1, "Mg–Cr": 3.12, "Mg–Bi": 3.15}, "neighbours": {"Mg1, Mg2 and Mg5": "12 Mg at 3.12 to 3.20 Å [anticuboctahedron]", "Mg3": "11 Mg at 3.12 to 3.21 Å and 1 Bi at 3.20 Å [anticuboctahedron]", "Mg4": "1 Cr at 3.12 Å and 11 Mg at 3.14 to 3.21 Å [anticuboctahedron]", "Mg6": "8 Mg (2 at 3.14, 3 at 3.16 and 3 at 3.19 Å), 2 Bi at 3.15 and 3.20 Å and 2 Cr at 3.16 and 3.18 Å [anticuboctahedron]", "Mg7": "10 Mg at 3.10 to 3.25 Å, 1 Cr at 3.13 Å and 1 Bi at 3.18 Å [anticuboctahedron]", "Cr": "10 Mg at 3.12 to 3.18 Å and 2 Bi at 3.17 Å [anticuboctahedron]", "Bi": "10 Mg (2 at 3.15, 4 at 3.18 and 4 at 3.20 Å) and 2 Cr at 3.17 Å [anticuboctahedron]"}, "lowest_mixture_of_other_formulas": [{"formula": "Mg", "share_of_atoms": 0.781}, {"formula": "Mg3Bi2", "space_group": "Ia-3", "share_of_atoms": 0.156, "formation_energy_eV_per_atom": -0.324, "structure_is_from": "the Materials Project"}, {"formula": "Cr", "share_of_atoms": 0.062}], "energy_above_that_mixture_meV_per_atom": 70}, "notes_on_the_results": {"notes": ["The formation energy is relative to hcp Mg, antiferromagnetic bcc Cr and rhombohedral Bi.", "Another structure of this formula, one from the Materials Project in space group P-6m2, lies 1 meV per atom above the crystal, which counts as a tie, and has nearly the same volume."]}, "run_times": {"relaxation_and_ground_state": ["The learned potential PET-OMat, first guess at the structure, which DFT may not use (16 atoms): 10 s on 4 vCPUs (AMD EPYC).", "r²SCAN single point (16 atoms, 32 k-points, spin-polarised): 26 s on 4 vCPUs (Intel Xeon).", "r²SCAN single point, 10 runs (spin-polarised): from 9 s (16 atoms, 144 k-points, light settings) to 2.1 min (32 atoms, 288 k-points) on 16 vCPUs, summing to 6.7 min.", "r²SCAN relaxation, 3 runs (spin-polarised, 4 steps): from 47 s (16 atoms, 576 k-points) to 3.1 min (32 atoms, 288 k-points) on 16 vCPUs, summing to 4.8 min.", "r²SCAN single point (32 atoms, 320 k-points, spin-polarised): 17 min on 32 vCPUs (Intel Xeon).", "r²SCAN relaxation (32 atoms, 320 k-points, spin-polarised, 3 steps): 44 min on 32 vCPUs (Intel Xeon).", "r²SCAN single point with band energies (32 atoms, 320 k-points, bands at 93 k-points, spin-polarised): 2.3 min on 16 vCPUs (AMD EPYC).", "r²SCAN single point with density of states (32 atoms, 45 k-points, 360-point k-mesh for the density of states, spin-polarised): 55 s on 16 vCPUs (AMD EPYC).", "r²SCAN+SOC single point with density of states (32 atoms, 45 k-points, 360-point k-mesh for the density of states): 2.1 min on 16 vCPUs (AMD EPYC).", "Together these used 37 vCPU-hours."]}}